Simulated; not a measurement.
{"formula": "LiCr2PaO8", "space_group": "I-4m2", "property": "band gap", "method": {"name": "HSE06, without phonons or spin–orbit coupling, but for the values that name the coupling", "program": "our DFT code", "known_error": "In our tests on 44 magnetic insulators of 3d metals, HSE06 missed the measured gap, mostly an edge of absorption, by 0.7 eV on average, and was usually too wide."}, "notes": ["Whether the gap is direct is judged in the zone of the magnetic cell, which is twice as large as the crystal's primitive cell and folds its bands.", "That is with the moments along c, and is only an estimate, since a magnet's band edges may be other states in the two methods.", "The remaining notes are on the crystal's structure and ground state.", "Few compounds of Pa have been made, so a missing competing phase is likelier than usual.", "r²SCAN can choose the wrong magnetic order, or give one to a crystal that really has none."], "values": {"band_gap_eV": 2.29, "gap_type": "indirect", "least_direct_gap_eV": 2.36, "band_gap_with_spin_orbit_eV": 2.28}, "structure": {"cell": {"a": 6.917, "c": 6.383}, "sites": [["Li", "2a", 0, 0, 0], ["Cr", "2b", 0, 0, 0.5], ["Cr", "2c", 0, 0.5, 0.25], ["Pa", "2d", 0, 0.5, 0.75], ["O", "8i", 0.2018, 0, 0.3357], ["O", "8i", 0.3146, 0, 0.911]], "relaxed_in": "r²SCAN", "starting_structure": "a calculated one from the Alexandria database"}, "ground_state": {"method": "r²SCAN", "program": "our DFT code", "energy_above_hull_meV_per_atom": 85, "band_gap_eV": 0.67, "band_gap_with_spin_orbit_eV": 0.67, "magnetic_order": "antiferromagnetic"}, "repeats": [{"of": "relaxation and ground state", "report": ["VASP relaxed LiCr₂PaO₈ again in r²SCAN, from our DFT code's structure but with its own starting spins, with VASP's own PAW files and energies of the elements. Our DFT code's values are in brackets.", "It has space group I-4m2, with a = 6.921 Å (6.917 Å), c = 6.380 Å (6.383 Å), and no atom shifted by more than 0.003 Å within the cell.", "Formation energy: −2.511 eV per atom (−2.500).", "Volume: 12.73 Å³ per atom (12.73).", "Gap in HSE06: 2.00 eV (2.29).", "Gap in r²SCAN: 0.40 eV (0.67).", "Net moment: 2.00 μB per formula unit (0.00).", "Largest site moment: 1.40 μB (1.38).", "Magnetism: undecided, since the lowest states are too close to rank with confidence. One has opposed spins and no net moment, and the results here are for another, which is ferromagnetic, with a net moment of 2.00 μB per formula unit (μ₀M = 0.153 T). The moments within atomic spheres, whose radii are about 0.4 of each atom's shortest bond and so grow with it, are Cr1 1.40, Cr2 0.04, Pa 0.11 μB.", "No state is clearly lower than this one, of those found from 12 collinear starts. On the structure relaxed from parallel spins, rougher runs with fewer k-points give the states these energies in meV per magnetic atom, by the share of Cr1–Cr1 pairs that are opposed: parallel, 0; half at 5.84 Å, none at 6.38 Å and all at 6.92 Å, 0.0; half at 5.84 Å, all at 6.38 Å and half at 6.92 Å, +1.1; half at 5.84 Å, all at 6.38 Å and none at 6.92 Å, +1.6; all at 5.84 Å, none at 6.38 Å and none at 6.92 Å, +8.7. With the full k-points, and relaxed only where that promised a gain, the best other state (half at 5.84 Å, all at 6.38 Å and none at 6.92 Å) lies 3.3 meV per magnetic atom lower. That is within these runs' error, and here parallel spins are shown. The gap depends on the order: in r²SCAN and on the same k-points, the other state, with opposed spins and no net moment, has a gap that is 0.18 eV wider. In the rougher runs, an opposed order at +8.7 meV per magnetic atom has a gap in r²SCAN that is 0.30 eV wider than parallel spins'. The list leaves out further states, from +7.8 up. The atoms that count as magnetic here are half of the Cr."], "run_times": {"this_calculation": ["The learned potential PET-OMat, finite-difference Hessian to precondition DFT's relaxation, 3 runs (12 atoms): 9 s each on 4 vCPUs (AMD EPYC), summing to 27 s."]}}], "notes_on_the_results": {"notes": ["The gap with spin–orbit coupling is HSE06's, less the 0.01 eV that the coupling takes from the gap in r²SCAN on this structure."]}, "run_times": {"this_property": ["Our DFT code, HSE06 single point with band energies (24 atoms, 36 k-points, bands at 6 k-points, spin-polarised): 4.0 min on 16 vCPUs (AMD EPYC)."]}}